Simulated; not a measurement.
{"formula": "AlF3", "space_group": "R-3c", "property": "point defect", "of": {"defect": "interstitial Ru"}, "method": {"name": "HSE06 supercell at one k-point, with the atoms relaxed from where r²SCAN left them after a search in PBEsol, and corrected for its size, with r²SCAN's changes of energy in a larger supercell of 152 atoms", "program": "VASP 6.6.1, with our DFT code for the band gap and the permittivities, and pydefect 0.10.1 for the correction", "known_error": "Twelve levels of V to Ni in five semiconductors, none an oxide or halide, lay 0.2 eV too near the valence band on average and up to 0.75; those tests had no larger supercell, no relaxation in the hybrid and no 4d or 5d guest. This method failed a later check on impurities of many sorts, though it would have passed without the cases in Ge. It missed 11 of 52 measured levels, and we allowed at most a fifth. With each missed one put at a band edge, it was off by 17% of the gap on average, and a guess of mid-gap by 24%. That leaves out 54 more, which it hadn't settled or hadn't been run for. Of the 33 in hosts other than Ge it missed 2, and was off by 9%, against that guess's 24%."}, "notes": ["Charges from +4 to −4 were calculated, in a supercell of 64 atoms whose images lie 9.8 Å apart. There, at one mean-value k-point, away from Γ, VASP relaxed 31 defect structures with PBEsol, and then, with r²SCAN, the best at each charge that the defect held. A relaxation stops, often at its first step in the second functional, once it is predicted to gain under 4 meV more in the first or 8 meV in the second, and that gain is counted. One that runs out of steps may have up to 50 meV left. The size correction (after Kumagai and Oba) uses a static permittivity of 4.7 to 4.9 by axis.", "The remaining notes are on the crystal's structure and ground state.", "The gap of a halide in r²SCAN is typically 25 to 35% too narrow, by our tests."], "caution": "Some of these results are doubtful; see the notes after them.", "structure": {"cell": {"a": 4.884, "c": 12.482}, "sites": [["Al", "6b", 0, 0, 0], ["F", "18e", 0.4136, 0, 0.25]], "relaxed_in": "r²SCAN", "starting_structure": "a measured one from the Crystallography Open Database"}, "values": {"host_band_gap_eV": 10.52, "stable_charges": [4, 3, 2, 1, 0, -1, -2], "further_charges_may_be_stable": true, "transition_levels": [{"charges": "+4/+3", "above_valence_band_eV": 0.6, "below_conduction_band_eV": 9.92}, {"charges": "+3/+2", "above_valence_band_eV": 3.17, "below_conduction_band_eV": 7.35}, {"charges": "+2/+1", "above_valence_band_eV": 5.26, "below_conduction_band_eV": 5.26}, {"charges": "+1/0", "above_valence_band_eV": 7.07, "below_conduction_band_eV": 3.45}, {"charges": "0/-1", "above_valence_band_eV": 8.5, "below_conduction_band_eV": 2.03}, {"charges": "-1/-2", "above_valence_band_eV": 9.7, "below_conduction_band_eV": 0.82}], "capture_of_a_carrier": {"charge_before": 1, "captures": "hole", "zero_phonon_line_eV": 5.26, "relaxation_energy_eV": 2.32, "mean_phonon_energy_meV": 56, "huang_rhys_factor": 41.1, "classical_barrier_to_nonradiative_capture_eV": 0.93, "emission_peak_if_radiative_eV": 2.94, "emission_width_at_300_K_eV": 0.95}}, "ground_state": {"method": "r²SCAN", "program": "our DFT code", "energy_above_hull_meV_per_atom": 0, "magnetic_order": "none"}, "notes_on_the_results": {"notes": ["VASP then relaxed the perfect cell and nine of the defect's structures in HSE06, on the same lattice. The perfect cell's atoms moved by up to 0.01 Å, which gained 0.01 eV, and the defect's structures were given the same moves beforehand. The valence-band top is the perfect cell's highest level, moved by r²SCAN's step from its k-point to the true top. The gap of 10.52 eV is HSE06's by our DFT code on r²SCAN's structure, plus the 0.01 eV by which relaxing widened it at the cell's k-point.", "With r²SCAN, VASP also relaxed the states that are stable or nearly so in a larger supercell, of 152 atoms whose images lie 12.5 Å apart, and corrected them likewise. That changed their energies by +0.30 eV at +4, +0.35 eV at +3, +0.13 eV at +2, −0.01 eV at +1, −0.23 eV at 0, −0.22 eV at −1 and −0.38 eV at −2. HSE06 wasn't run in that cell, and its energies at those charges are given the same changes. A still larger cell might move a level by up to as much again, either way.", "As the Fermi level rises through the gap, the defect's charge goes from +4 to +3, then +2, then +1, then 0, then −1, then −2. (+4/+3) lies 0.60 eV above the valence-band top and 9.92 eV below the conduction-band bottom. (+3/+2) lies 3.17 eV above the valence-band top and 7.35 eV below the conduction-band bottom. (+2/+1) lies 5.26 eV above the valence-band top and 5.26 eV below the conduction-band bottom. (+1/0) lies 7.07 eV above the valence-band top and 3.45 eV below the conduction-band bottom. (0/−1) lies 8.50 eV above the valence-band top and 2.03 eV below the conduction-band bottom. (−1/−2) lies 9.70 eV above the valence-band top and 0.82 eV below the conduction-band bottom.", "Counting from the valence-band top, the study from r²SCAN's energies, in HSE06's gap of 10.51 eV on r²SCAN's structure, has (+4/+3) at 0.88 eV; (+3/+2) at 3.23 eV; (+2/+1) at 5.24 eV; (+1/0) at 7.05 eV; (0/−1) at 8.46 eV; (−1/−2) at 9.71 eV.", "At a charge of +2, it has 6 F at 2.03 to 2.11 Å. At a charge of +1, with one unpaired electron and 92% of the atoms' spin on one Ru, it has 6 F at 2.09 to 2.35 Å and 1 Al at 2.41 Å. At a charge of +3, with one unpaired electron and 95% of the atoms' spin on one Ru, it has 6 F at 1.93 to 2.08 Å, and one Al atom has moved 2.0 Å away from it. At a charge of 0, it has 4 F at 2.01 to 2.14 Å and 2 Al at 2.36 Å, and one F atom has moved 1.0 Å away from it. At a charge of +4, with two unpaired electrons and 88% of the atoms' spin on one Ru, it has 6 F at 1.87 to 2.01 Å, and one Al atom has moved 2.0 Å away from it.", "The defect's own relaxation in HSE06 gained 0.04 eV at +4, 0.05 eV at +3, 0.03 eV at +2, 0.04 eV at +1, 0.03 eV at 0, 0.04 eV at −1, 0.05 eV at −2, 0.05 eV at −3 and 0.03 eV at −4.", "At a charge of +1 the defect can capture a hole from the valence-band top, which frees 5.26 eV. The atoms then move, by 2.8 amu^½ Å in mass-weighted distance, and give 2.32 eV to phonons, so the emission peaks at 2.94 eV. Of that relaxation, 0.76 eV is the correction for the cell's size, mostly for the ions' polarisation beyond it. The motion and its forces are only those within the cell. By the forces that set off that motion, the phonons' mean energy is 56 meV, and so the Huang–Rhys factor is 41. That makes the band 0.85 eV wide at half its height in the cold, and 0.95 eV at 300 K. The two states' parabolas cross 0.93 eV up, which is the classical barrier to capture without light. Any error in HSE06's gap passes into these energies. Stiff modes rule the phonons' mean energy, so the Huang–Rhys factor is a lower bound. This isn't the light of a transition within Ru's own d or f shells, which wasn't calculated. In our one test, HSE06 put the emission of C in GaN 0.6 eV too low.", "At a charge of −2 at least one starting structure didn't settle, or rearranged the whole cell, and is left out. Where Ru has a partly filled d or f shell, its levels are less sure, since its starting structures and spins come from semilocal functionals, and a hybrid too can misplace such a shell.", "No charge more positive than +4 was calculated, though it may reach one, so a level may be missing. Each charge's spin was chosen at a k-point that splits degenerate levels, and in PBEsol unless another came close there, so a higher one may be the true one. Only its likeliest places were calculated, so a lower one may have been missed. At a charge of +3 and +4 it has pushed one Al so far that it may have taken that atom's site, and left that atom as the interstitial. The two may then cost less apart. Only the nearest neighbours are listed, so longer bonds may be left out.", "In the study in r²SCAN, the last hole at a charge of +4 is bound hardly more deeply, if at all, than one that traps itself in the perfect crystal, which gains 1.62 eV with its self-interaction avoided. So it may belong or pass to the host, and that charge may not be stable. HSE06 often makes so wide a gap too narrow, by a few tenths of an eV or, in the widest, by over 2 eV, so levels may lie further from one edge or both than is given, and one just inside the true gap may be missed.", "The functionals r²SCAN, HSE06 and DD-RSH-CAM agree that this defect can turn positive (a donor level) or negative (an acceptor level), but not on its charges: in r²SCAN and HSE06 it is stable at a charge of +4, +3, +2, +1, 0, −1 and −2; in DD-RSH-CAM at +4, +3, +2, +1, 0, −1, −2 and −4. A level counts here however deep it is, and needn't dope the crystal. Further charges may be stable in each. Of the levels that can be compared, (+4/+3) differs most: r²SCAN, HSE06 and DD-RSH-CAM put it 8%, 6% and 19% of the way up their gaps, and differ by 13% of the gap. These results aren't independent: each hybrid starts from r²SCAN's structures and spins and tries no other charge, and r²SCAN takes HSE06's band edges."]}, "run_times": {"this_property": ["Our DFT code, r²SCAN single point (8 atoms, 5×5×5 k-mesh): 4 s on 4 vCPUs (AMD EPYC).", "Our DFT code, HSE06 single point with band energies (8 atoms, 4×4×4 k-mesh, bands at 1 k-point): 8 s on 16 vCPUs (AMD EPYC).", "Our DFT code, r²SCAN single point with band energies (8 atoms, 6×6×6 k-mesh, bands at 4 k-points): 4 s on 4 vCPUs (AMD EPYC).", "Our DFT code, r²SCAN DFPT Γ-point phonons, permittivity and Born charges with their ground state (8 atoms, 5×5×5 k-mesh, further k-points of its own for the field's response): 8 s on 16 vCPUs (AMD EPYC).", "pydefect, finite-size charge corrections, 52 runs: 1 to 3 s each on 4 vCPUs, summing to 1.8 min.", "Its runs, timed or not, include those on the perfect crystal, and the semilocal search for the defect's structures."]}}